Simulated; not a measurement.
{"formula": "La2RhGa8", "space_group": "P4/mmm", "property": "Bader charges", "method": {"name": "r²SCAN, with Bader's analysis of the density", "program": "our DFT code", "known_error": "In our tests on over 100 crystals, our DFT code's and VASP's mean charges of an element differed by 0.01 e in the median, and by about 0.3 e at most, in perchlorates, where our DFT code's match a calculation with all the electrons."}, "notes": ["Sites are numbered by element in the order of the structure's list, and are given only where an element's atoms differ by 0.05 e or more.", "A Bader charge is not an oxidation state: in a salt it's usually smaller, and in an alloy it also counts how the atoms share the space.", "Our own script averages the atoms' charges, and gives any maximum of the density on a bond between two like atoms of a non-metal or metalloid to those atoms.", "Electrons between the atoms, as in an electride, count as an atom's unless the density has a maximum there."], "values": {"mean_charges_e": {"La": 1.25, "Rh": -1.04, "Ga": -0.18}, "charges_of_unlike_sites_e": {"Ga1": -0.39, "Ga2": -0.45, "Ga3": 0.05}, "mean_basin_volumes_Å3": {"La": 21.3, "Rh": 20.2, "Ga": 20.2}}, "structure": {"cell": {"a": 4.409, "c": 11.528}, "sites": [["La", "2g", 0, 0, 0.3041], ["Rh", "1a", 0, 0, 0], ["Ga", "2e", 0, 0.5, 0.5], ["Ga", "2h", 0.5, 0.5, 0.2938], ["Ga", "4i", 0, 0.5, 0.1142]], "relaxed_in": "r²SCAN", "starting_structure": "a calculated one from the Alexandria database"}, "ground_state": {"method": "r²SCAN", "program": "our DFT code", "energy_above_hull_meV_per_atom": 125, "magnetic_order": "none"}, "run_times": {"this_property": ["Our DFT code, r²SCAN single point with Bader charges (11 atoms, 384 k-points): 41 s on 4 vCPUs (Intel Xeon)."]}}